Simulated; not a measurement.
{"series": "H replaced by I, on diamond(100)-(2×1), with one H on each dimer atom", "what_changes": "the coverage", "about": "These values are gathered from the members' own records, and the series may have further members that aren't given here. A pair of members is compared in the methods that have both. The methods disagree on it if two put it in opposite orders, each by more than any stated margin, and it's otherwise too close to tell if one is within that margin. Signs are counted likewise. A percentage is null where the mean size is within the margin. Agreement between methods doesn't show that they're right.", "quantities": [{"quantity": "the mean energy of H(surface) + HI(g) → I(surface) + H₂(g), in eV", "methods_and_checks": ["r²SCAN+rVV10, on the lowest structures that a search on learned potentials and DFT's relaxations found. A mean or a change counts from the starting surface. RPBE, rev-vdW-DF2 and HSE06 are single points on the r²SCAN+rVV10 structures and lattice, and of those only rev-vdW-DF2 has dispersion. The cell keeps the untreated lattice, so a modified layer can be strained. Energies have no zero-point, thermal or spin–orbit terms, and none is a barrier. Against measurements, r²SCAN+rVV10 overbound atoms on metals by a mean 12% of their bonds (28% for halogens), where RPBE erred by 5%, and its shifts of levels were off by 38%. Both missed our marks. No binding energy was checked on a semiconductor."], "members": [{"member": "1.0 per nm², or 1/16 for each (1×1) cell of the unreconstructed face", "note": "The added atoms lie on the surface, and break none of its back bonds.", "r²SCAN+rVV10": 0.5, "RPBE": 0.96, "rev-vdW-DF2": 0.46, "HSE06": 0.88}, {"member": "4.0 per nm², or 1/4 for each (1×1) cell of the unreconstructed face", "note": "The added atoms lie on the surface, and break none of its back bonds.", "r²SCAN+rVV10": 0.53, "RPBE": 1.04, "rev-vdW-DF2": 0.48, "HSE06": 0.94}, {"member": "7.9 per nm², or 1/2 for each (1×1) cell of the unreconstructed face", "note": "The added atoms lie on the surface, and break none of its back bonds.", "r²SCAN+rVV10": 1.12, "RPBE": 1.74, "rev-vdW-DF2": 1.05, "HSE06": 1.53}, {"member": "11.9 per nm², or 3/4 for each (1×1) cell of the unreconstructed face", "note": "Back bonds broken in the cell, besides those of the atoms that were exchanged: 32. Added atoms that lie beneath a neighbour: 0. Atoms other than H, N, O, S and halogens that lie over 1.2 Å from the starting places that they best match: 18 C (up to 3.7 Å; 16 lifted by over 1.5 Å, and at most 3.4). With so many moved, another matching of the atoms could give far fewer broken and new bonds. New bonds among the surface's own atoms: 16 C–C. Of the added I, 6 pairs lie only 3.02 to 3.24 Å apart, against 2.67 in I₂(g). That is beyond our limit for a bond, and they may be partly bonded or only crowded. Its own record lists a doubt.", "r²SCAN+rVV10": 2.0, "RPBE": 2.23, "rev-vdW-DF2": 1.89, "HSE06": 2.53}], "agreement": {"margin": 0.03, "all methods": {"on_each_member's_sign": {"agree": 4, "disagree": 0}, "on_each_pair's_order": {"agree": 5, "disagree": 0, "too_close_to_tell": 1}}, "RPBE against r²SCAN+rVV10": {"on_each_member's_sign": {"agree": 4, "disagree": 0}, "on_each_pair's_order": {"agree": 5, "disagree": 0, "too_close_to_tell": 1}, "mean_difference": 0.455, "mean_absolute_difference_as_percent_of_the_mean_size": 43.9, "mean_absolute_difference_in_changes_between_members_as_percent_of_their_mean_size": 24.0}, "rev-vdW-DF2 against r²SCAN+rVV10": {"on_each_member's_sign": {"agree": 4, "disagree": 0}, "on_each_pair's_order": {"agree": 5, "disagree": 0, "too_close_to_tell": 1}, "mean_difference": -0.0675, "mean_absolute_difference_as_percent_of_the_mean_size": 6.5, "mean_absolute_difference_in_changes_between_members_as_percent_of_their_mean_size": 4.5}, "HSE06 against r²SCAN+rVV10": {"on_each_member's_sign": {"agree": 4, "disagree": 0}, "on_each_pair's_order": {"agree": 5, "disagree": 0, "too_close_to_tell": 1}, "mean_difference": 0.432, "mean_absolute_difference_as_percent_of_the_mean_size": 41.7, "mean_absolute_difference_in_changes_between_members_as_percent_of_their_mean_size": 8.8}}}, {"quantity": "the rise of the vacuum level over the slab's inside, in eV", "methods_and_checks": [{"for": ["1.0 per nm², or 1/16 for each (1×1) cell of the unreconstructed face", "4.0 per nm², or 1/4 for each (1×1) cell of the unreconstructed face", "7.9 per nm², or 1/2 for each (1×1) cell of the unreconstructed face"], "about": "r²SCAN+rVV10, on the lowest structures that a search on learned potentials and DFT's relaxations found. A mean or a change counts from the starting surface. RPBE, rev-vdW-DF2 and HSE06 are single points on the r²SCAN+rVV10 structures and lattice, and of those only rev-vdW-DF2 has dispersion. The cell keeps the untreated lattice, so a modified layer can be strained. Energies have no zero-point, thermal or spin–orbit terms, and none is a barrier. Against measurements, r²SCAN+rVV10 overbound atoms on metals by a mean 12% of their bonds (28% for halogens), where RPBE erred by 5%, and its shifts of levels were off by 38%. Both missed our marks. No binding energy was checked on a semiconductor."}, {"for": ["11.9 per nm², or 3/4 for each (1×1) cell of the unreconstructed face"], "about": "r²SCAN+rVV10, on the lowest structures that a search on learned potentials and DFT's relaxations found. A mean or a change counts from the starting surface. RPBE, rev-vdW-DF2 and HSE06 are single points on the r²SCAN+rVV10 structures and lattice, and of those only rev-vdW-DF2 has dispersion. The cell keeps the untreated lattice, so a modified layer can be strained. Energies have no zero-point, thermal or spin–orbit terms, and none is a barrier. Against measurements, r²SCAN+rVV10 overbound atoms on metals by a mean 12% of their bonds (28% for halogens), where RPBE erred by 5%, and its shifts of levels were off by 38%. Both missed our marks. No binding energy was checked on a semiconductor. A rebuilt layer's shift of levels depends on the structure that its search ended in, which all the methods share. In 76 such layers a second search moved it by a mean 22% (0.24 eV) in r²SCAN+rVV10, and by up to 2 eV, with a change of sign. It moved 78 plain overlayers' shifts by a mean 4%, and seven of those by 0.05 to 0.5 eV."}], "members": [{"member": "1.0 per nm², or 1/16 for each (1×1) cell of the unreconstructed face", "r²SCAN+rVV10": 0.54, "RPBE": 0.52, "rev-vdW-DF2": 0.49, "HSE06": 0.54}, {"member": "4.0 per nm², or 1/4 for each (1×1) cell of the unreconstructed face", "r²SCAN+rVV10": 1.5, "RPBE": 1.44, "rev-vdW-DF2": 1.36, "HSE06": 1.49}, {"member": "7.9 per nm², or 1/2 for each (1×1) cell of the unreconstructed face", "r²SCAN+rVV10": 1.72, "RPBE": 1.6, "rev-vdW-DF2": 1.55, "HSE06": 1.7}, {"member": "11.9 per nm², or 3/4 for each (1×1) cell of the unreconstructed face", "note": "Its own record lists a doubt.", "r²SCAN+rVV10": 1.58, "RPBE": 1.57, "rev-vdW-DF2": 1.52, "HSE06": 1.6}], "agreement": {"margin": 0.03, "all methods": {"on_each_member's_sign": {"agree": 4, "disagree": 0}, "on_each_pair's_order": {"agree": 5, "disagree": 0, "too_close_to_tell": 1}}, "RPBE against r²SCAN+rVV10": {"on_each_member's_sign": {"agree": 4, "disagree": 0}, "on_each_pair's_order": {"agree": 5, "disagree": 0, "too_close_to_tell": 1}, "mean_difference": -0.0525, "mean_absolute_difference_as_percent_of_the_mean_size": 3.9, "mean_absolute_difference_in_changes_between_members_as_percent_of_their_mean_size": 10.2}, "rev-vdW-DF2 against r²SCAN+rVV10": {"on_each_member's_sign": {"agree": 4, "disagree": 0}, "on_each_pair's_order": {"agree": 5, "disagree": 0, "too_close_to_tell": 1}, "mean_difference": -0.105, "mean_absolute_difference_as_percent_of_the_mean_size": 7.9, "mean_absolute_difference_in_changes_between_members_as_percent_of_their_mean_size": 12.2}, "HSE06 against r²SCAN+rVV10": {"on_each_member's_sign": {"agree": 4, "disagree": 0}, "on_each_pair's_order": {"agree": 6, "disagree": 0}, "mean_difference": -0.0025, "mean_absolute_difference_as_percent_of_the_mean_size": 0.9, "mean_absolute_difference_in_changes_between_members_as_percent_of_their_mean_size": 3.6}}}, {"quantity": "the energy to take off CI(g), in eV", "methods_and_checks": ["r²SCAN+rVV10. Each value is one local removal from the lowest structure that a search found, with ligands from within 5 Å. What stays behind was only relaxed, so a value is an upper bound, and can jump by several eV between members with the atom that was within reach and how well its hole heals. All the methods share those structures, so their agreement doesn't make such a jump a trend in etching. None has been checked against a measurement. RPBE, rev-vdW-DF2 and HSE06 are single points on the r²SCAN+rVV10 structures and lattice, and of those only rev-vdW-DF2 has dispersion. The cell keeps the untreated lattice, so a modified layer can be strained. Energies have no zero-point, thermal or spin–orbit terms, and none is a barrier."], "members": [{"member": "1.0 per nm², or 1/16 for each (1×1) cell of the unreconstructed face", "note": "Bonds cut: 3 C–C. It had 1 of its 1 ligand already.", "r²SCAN+rVV10": 9.43, "RPBE": 8.12, "rev-vdW-DF2": 9.33, "HSE06": 9.58}, {"member": "4.0 per nm², or 1/4 for each (1×1) cell of the unreconstructed face", "note": "Bonds cut: 3 C–C. It had 1 of its 1 ligand already.", "r²SCAN+rVV10": 9.4, "RPBE": 8.0, "rev-vdW-DF2": 9.33, "HSE06": 9.48}, {"member": "7.9 per nm², or 1/2 for each (1×1) cell of the unreconstructed face", "note": "Bonds cut: 3 C–C. It had 1 of its 1 ligand already.", "r²SCAN+rVV10": 7.93, "RPBE": 6.24, "rev-vdW-DF2": 7.85, "HSE06": 8.04}], "agreement": {"margin": 0.03, "all methods": {"on_each_member's_sign": {"agree": 3, "disagree": 0}, "on_each_pair's_order": {"agree": 2, "disagree": 0, "too_close_to_tell": 1}}, "RPBE against r²SCAN+rVV10": {"on_each_member's_sign": {"agree": 3, "disagree": 0}, "on_each_pair's_order": {"agree": 2, "disagree": 0, "too_close_to_tell": 1}, "mean_difference": -1.47, "mean_absolute_difference_as_percent_of_the_mean_size": 16.4, "mean_absolute_difference_in_changes_between_members_as_percent_of_their_mean_size": 25.3}, "rev-vdW-DF2 against r²SCAN+rVV10": {"on_each_member's_sign": {"agree": 3, "disagree": 0}, "on_each_pair's_order": {"agree": 2, "disagree": 0, "too_close_to_tell": 1}, "mean_difference": -0.0833, "mean_absolute_difference_as_percent_of_the_mean_size": 0.9, "mean_absolute_difference_in_changes_between_members_as_percent_of_their_mean_size": 2.0}, "HSE06 against r²SCAN+rVV10": {"on_each_member's_sign": {"agree": 3, "disagree": 0}, "on_each_pair's_order": {"agree": 2, "disagree": 0, "too_close_to_tell": 1}, "mean_difference": 0.113, "mean_absolute_difference_as_percent_of_the_mean_size": 1.3, "mean_absolute_difference_in_changes_between_members_as_percent_of_their_mean_size": 4.7}}}, {"quantity": "the energy to take off CI₂(g), in eV", "methods_and_checks": ["r²SCAN+rVV10. Each value is one local removal from the lowest structure that a search found, with ligands from within 5 Å. What stays behind was only relaxed, so a value is an upper bound, and can jump by several eV between members with the atom that was within reach and how well its hole heals. All the methods share those structures, so their agreement doesn't make such a jump a trend in etching. None has been checked against a measurement. RPBE, rev-vdW-DF2 and HSE06 are single points on the r²SCAN+rVV10 structures and lattice, and of those only rev-vdW-DF2 has dispersion. The cell keeps the untreated lattice, so a modified layer can be strained. Energies have no zero-point, thermal or spin–orbit terms, and none is a barrier."], "members": [{"member": "4.0 per nm², or 1/4 for each (1×1) cell of the unreconstructed face", "note": "Bonds cut: 3 C–C, 1 C–H and 2 C–I. It had none of its 2 ligands, and took 2 from other atoms.", "r²SCAN+rVV10": 9.8, "RPBE": 7.99, "rev-vdW-DF2": 9.75, "HSE06": 9.51}, {"member": "7.9 per nm², or 1/2 for each (1×1) cell of the unreconstructed face", "note": "Bonds cut: 3 C–C, 1 C–H and 2 C–I. It had none of its 2 ligands, and took 2 from other atoms.", "r²SCAN+rVV10": 6.51, "RPBE": 4.14, "rev-vdW-DF2": 6.52, "HSE06": 6.31}, {"member": "11.9 per nm², or 3/4 for each (1×1) cell of the unreconstructed face", "note": "Bonds cut: 2 C–C. It had 2 of its 2 ligands already. Its own record lists a doubt.", "r²SCAN+rVV10": 4.21, "RPBE": 1.89, "rev-vdW-DF2": 4.12, "HSE06": 3.69}], "agreement": {"margin": 0.03, "all methods": {"on_each_member's_sign": {"agree": 3, "disagree": 0}, "on_each_pair's_order": {"agree": 3, "disagree": 0}}, "RPBE against r²SCAN+rVV10": {"on_each_member's_sign": {"agree": 3, "disagree": 0}, "on_each_pair's_order": {"agree": 3, "disagree": 0}, "mean_difference": -2.17, "mean_absolute_difference_as_percent_of_the_mean_size": 31.7, "mean_absolute_difference_in_changes_between_members_as_percent_of_their_mean_size": 10.0}, "rev-vdW-DF2 against r²SCAN+rVV10": {"on_each_member's_sign": {"agree": 3, "disagree": 0}, "on_each_pair's_order": {"agree": 3, "disagree": 0}, "mean_difference": -0.0433, "mean_absolute_difference_as_percent_of_the_mean_size": 0.7, "mean_absolute_difference_in_changes_between_members_as_percent_of_their_mean_size": 1.8}, "HSE06 against r²SCAN+rVV10": {"on_each_member's_sign": {"agree": 3, "disagree": 0}, "on_each_pair's_order": {"agree": 3, "disagree": 0}, "mean_difference": -0.337, "mean_absolute_difference_as_percent_of_the_mean_size": 4.9, "mean_absolute_difference_in_changes_between_members_as_percent_of_their_mean_size": 5.7}}}, {"quantity": "the energy to take off CI₄(g), in eV", "methods_and_checks": ["r²SCAN+rVV10. Each value is one local removal from the lowest structure that a search found, with ligands from within 5 Å. What stays behind was only relaxed, so a value is an upper bound, and can jump by several eV between members with the atom that was within reach and how well its hole heals. All the methods share those structures, so their agreement doesn't make such a jump a trend in etching. None has been checked against a measurement. RPBE, rev-vdW-DF2 and HSE06 are single points on the r²SCAN+rVV10 structures and lattice, and of those only rev-vdW-DF2 has dispersion. The cell keeps the untreated lattice, so a modified layer can be strained. Energies have no zero-point, thermal or spin–orbit terms, and none is a barrier."], "members": [{"member": "7.9 per nm², or 1/2 for each (1×1) cell of the unreconstructed face", "note": "Bonds cut: 3 C–C and 3 C–I. It had 1 of its 4 ligands, and took 3 from other atoms.", "r²SCAN+rVV10": 7.28, "RPBE": 3.83, "rev-vdW-DF2": 7.49, "HSE06": 6.58}, {"member": "11.9 per nm², or 3/4 for each (1×1) cell of the unreconstructed face", "note": "Bonds cut: 2 C–C and 3 C–I. It had 1 of its 4 ligands, and took 3 from other atoms. Its own record lists a doubt.", "r²SCAN+rVV10": 1.99, "RPBE": -1.29, "rev-vdW-DF2": 2.6, "HSE06": 0.51}], "agreement": {"margin": 0.03, "all methods": {"on_each_member's_sign": {"agree": 1, "disagree": 1}, "on_each_pair's_order": {"agree": 1, "disagree": 0}}, "RPBE against r²SCAN+rVV10": {"on_each_member's_sign": {"agree": 1, "disagree": 1}, "on_each_pair's_order": {"agree": 1, "disagree": 0}, "mean_difference": -3.37, "mean_absolute_difference_as_percent_of_the_mean_size": 72.6, "mean_absolute_difference_in_changes_between_members_as_percent_of_their_mean_size": 3.2}, "rev-vdW-DF2 against r²SCAN+rVV10": {"on_each_member's_sign": {"agree": 2, "disagree": 0}, "on_each_pair's_order": {"agree": 1, "disagree": 0}, "mean_difference": 0.41, "mean_absolute_difference_as_percent_of_the_mean_size": 8.8, "mean_absolute_difference_in_changes_between_members_as_percent_of_their_mean_size": 7.6}, "HSE06 against r²SCAN+rVV10": {"on_each_member's_sign": {"agree": 2, "disagree": 0}, "on_each_pair's_order": {"agree": 1, "disagree": 0}, "mean_difference": -1.09, "mean_absolute_difference_as_percent_of_the_mean_size": 23.5, "mean_absolute_difference_in_changes_between_members_as_percent_of_their_mean_size": 14.7}}}]}